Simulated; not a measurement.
{"formula": "GeSeS", "space_group": "Pmm2", "property": "effective masses", "method": {"name": "r²SCAN+rVV10 without spin–orbit coupling or phonons, as the bare bands' conductivity masses, averaged over each edge's carriers at 300 K", "program": "The DFT code and BoltzTraP2 26.3.1"}, "notes": ["The layers lie in the ab plane.", "A carrier's mass is the harmonic mean over directions.", "The distance to the next band is the least at one k-point, among the states within 0.1 eV of the edge.", "Values are capped at 50 mₑ. A heavier mass is only rough, and the interpolation's noise can make it far too light.", "Coordinates of k are in the reciprocal axes of the conventional cell."], "caution": "Some of these results are doubtful; see the notes after them.", "structure": {"cell": {"a": 3.516, "b": 3.622, "c": 5.722}, "sites": [["Ge", "1a", 0, 0, 0], ["Se", "1b", 0, 0.5, 0.265], ["S", "1c", 0.5, 0, 0.7539]], "relaxed_in": "r²SCAN+rVV10", "starting_structure": "a calculated one from the Alexandria database"}, "values": {"electron_mass_mₑ": 0.29, "electron_masses_by_direction_mₑ": {"along a": 0.2, "along c": 0.33, "along b": 0.42}, "electron_mass_within_layers_mₑ": 0.27, "electron_density_of_states_mass_mₑ": 0.3, "effective_density_of_conduction_states_at_300_K_per_cm3": 4.1e+18, "conduction_bottom_at": "zone-boundary point k = (0, 0.5, 0.5)", "distance_to_the_next_conduction_band_eV": 1.0, "hole_mass_mₑ": 0.72, "hole_masses_by_direction_mₑ": {"along a": 0.28, "along b": 1.6, "along c": "over 50"}, "hole_mass_within_layers_mₑ": 0.48, "hole_density_of_states_mass_mₑ": 2.4, "effective_density_of_valence_states_at_300_K_per_cm3": 9.1e+19, "valence_top_at": "zone-boundary point k = (0, 0.5, 0.5)", "distance_to_the_next_valence_band_eV": 1.76}, "ground_state": {"method": "r²SCAN+rVV10", "program": "dft", "energy_above_hull_meV_per_atom": 50, "magnetic_order": "none"}, "notes_on_the_results": {"notes": ["Holes, whose edge lies at the zone-boundary point k = (0, 0.5, 0.5): 0.28 mₑ along a, 1.60 along b and 210 along c, with a harmonic mean of 0.72. Within the layers the mass runs from 0.28 mₑ along a to 1.60 along b, with a harmonic mean of 0.48. Their density-of-states mass, with all bands and valleys, is 2.36 mₑ. At the edge's own wavevector, the next band lies 1.85 eV lower. Among the states within 0.1 eV of the edge, that vertical distance falls to about 1.76 eV.", "The gap of these bands, 0.27 eV, is well under HSE06's with spin–orbit coupling, 0.92, so a light band's mass is probably too light.", "The remaining notes are on the crystal's structure and ground state.", "The crystal's relaxation began in space group P1 with 3 atoms in the primitive cell, and ended within 0.03 Å of the higher symmetry of space group Pmm2.", "In r²SCAN+rVV10, a gap as narrow as this crystal's is often half the real one, or less."], "on_the_method": {"known_error": "These bands' gap is far from HSE06's, which our tests don't cover, and a light band's mass can then be off by a factor of two or more."}}, "run_times": {"this_property": ["r²SCAN+rVV10 single point with band energies, 5 runs (3 atoms, 288 k-points): from 10 s (bands at 256 k-points) to 14 s (bands at 320 k-points) on 4 vCPUs (AMD EPYC), summing to 62 s.", "BoltzTraP2, band interpolation and Boltzmann transport (3 atoms, 2 bands, 701 irreducible k-points): 16 s on 4 vCPUs (AMD EPYC).", "Together these used 5.2 vCPU-minutes."]}}